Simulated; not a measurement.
{"property": "binding energies and charge levels of a defect pair", "host": "anatase TiO₂", "formula": "TiO2", "space_group": "I4_1/amd", "defect": "F on a site of O next to N on a site of O", "symbol": "F_O–N_O", "method": "The defects' values and the gaps are calculated by DFT, and not measured. The main ones are the hybrid HSE06's, with r²SCAN's beside them where those were obtained. The program is the DFT code, a plane-wave PAW code, at 420 eV, with one mean-value k-point in each supercell. In every functional the cell is held at r²SCAN's lattice, and the host's sites and the distances between them are r²SCAN's. At each charge r²SCAN relaxed many starts in the small cell (sites, bonds made or broken, spins and random moves), and the best of those in the main cell. HSE06 then relaxed the best few at the charges that might be stable, with further starts where a carrier might settle on one atom. Charged cells have Kumagai and Oba's correction (Phys. Rev. B 89, 195205), by our own code, with the static permittivity. Band edges are the perfect crystal's in the same functional, a hybrid's from a coarse mesh plus r²SCAN's change to a fine one, and they aren't shifted to the measured gap. As a check of the size, r²SCAN's lowest structures were relaxed again in the large cell. There is no spin–orbit coupling, dispersion term or vibrational energy. Each run's spin is collinear and fixed. Open shells with no net spin were tried only on dangling bonds in a covalent crystal, or where some moments had turned over by themselves. Holes on separate anions were mostly tried only with parallel spins, so their net spin is undecided.", "known_error": "Against 60 measured levels of pairs, most of them in Si and none a deep one in an oxide, this method's HSE06 missed by 0.09 eV on average and by at most 0.42, so close levels or spins may be in the wrong order, and 14 of the 60 came out metastable or at or beyond a band's edge. Against 18 measured binding energies HSE06 missed by 0.21 eV on average and by at most 0.74, nearly always binding too strongly. Other functionals' values weren't checked against measurements. Levels in wide-gap oxides and nitrides are probably less sure, since they move with the share of exact exchange. The large cell moved about 95% of r²SCAN's levels and bindings by 0.09 eV or less, though it tends to move a layered host's further. Searching 61 defects again, with three times the random moves, found a lower state in HSE06 for 5 of them, by 0.2 to 0.5 eV, and at 7 of 183 stable charges.", "definitions": "The two parts are nearest neighbours of their kinds of site, except where an atom has left its site and joins them, and an interstitial lies beside its partner or on an atom beside it. A binding energy is the separate parts' energy less the pair's, so it's positive where they attract. At a fixed charge the parts share it in the cheapest way that their counted states allow, which may leave a hole (h⁺) or an electron (e⁻) to the crystal. At a given Fermi level each has its own stable charge, and electrons come and go at that level. A neutral defect is the lowest of its neutral state and its charged ones with their carriers given to the crystal, at the band's edge or self-trapped. Each charge has the lowest sites, shape and spin that were found for it, so a level may join states on unlike sites. Levels are thermodynamic. Stable charges, structures and unlabelled values are HSE06's. A level at or just beyond an edge is of a localised state, and may lie inside the real gap, above all where HSE06's is too narrow. Another functional's values are for the same charges, from its own valence band, and may lie outside its own gap. They're left out where no such state was obtained in it, or its lowest isn't counted. A state isn't counted if a carrier has over 30% of its weight spread on the far half of the atoms, so shallow, hydrogen-like levels are missing, and such a donor or acceptor shows as charged across the gap. Nor is one in which the host breaks down at an extreme charge, by joining its anions with more holes than the parts bring or by further atoms leaving their sites, though most that have a milder charge's shape do count, as do most pairs with v_O at +2. Such states weren't searched in full. A state's energy is its cell's less the perfect cell's, with its electrons exchanged at the valence band's top and no reservoir for its atoms. Its nearest atoms are in Å from its middle. An atom's moment is the spin in its share of the cell, which can be a neighbour's dangling bond's. A small v is a vacancy.", "notes_with_values_in_HSE06_unless_they_name_another_method": ["Some of these results are doubtful; see the notes after them."], "band_gap_eV": {"HSE06": 3.65, "r2SCAN": 2.53}, "binding_energies": {"at_fixed_charge": [{"reaction": "F_O(+1) + N_O(+7) → F_O–N_O(+8)", "doubt": "Undecided, since in HSE06 it would move by -0.4 eV with the rearranged states that aren't counted.", "binding_eV": {"HSE06": -1.38, "r2SCAN": -1.25, "r2SCAN_in_the_large_cell": -1.26}}, {"reaction": "F_O(+1) + N_O(+5) → F_O–N_O(+6)", "binding_eV": {"HSE06": -0.17, "r2SCAN": -0.17, "r2SCAN_in_the_large_cell": -0.29}}, {"reaction": "F_O(+1) + N_O(-1) → F_O–N_O(0)", "binding_eV": {"HSE06": 0.12, "r2SCAN": 0.12, "r2SCAN_in_the_large_cell": 0.13}}], "by_fermi_level_in_HSE06": [{"fermi_level": "the host's own trapped hole's", "reaction": "F_O(+1) + N_O(+7) → F_O–N_O(+8)", "doubt": "Undecided, since in HSE06 it would move by -0.4 eV with the rearranged states that aren't counted.", "binding_eV": {"HSE06": -1.38}}, {"fermi_level": "mid-gap", "reaction": "F_O(+1) + N_O(+5) → F_O–N_O(+6)", "binding_eV": {"HSE06": -0.17}}, {"fermi_level": "the conduction band's bottom", "reaction": "F_O(+1) + N_O(-1) → F_O–N_O(0)", "binding_eV": {"HSE06": 0.12}}], "between_neutral_defects_in_HSE06": {"binding_eV": {"HSE06": 2.08}, "with_their_carriers_in_the_crystal": ["F_O(+1)"]}, "further_apart_in_r2SCAN": {"charge": 0, "about": "Some pairings beyond nearest neighbours, on the nearest pair's kinds of site, each relaxed once at its spin, with no search. A negative energy means that it's bound more strongly.", "pairings": [{"sites_apart_Å": 3.73, "energy_above_the_nearest_pair_eV": {"r2SCAN": 0.07}}, {"sites_apart_Å": 3.73, "energy_above_the_nearest_pair_eV": {"r2SCAN": 0.08}}, {"sites_apart_Å": 3.78, "energy_above_the_nearest_pair_eV": {"r2SCAN": -0.06}}, {"sites_apart_Å": 3.78, "energy_above_the_nearest_pair_eV": {"r2SCAN": 0.08}}, {"sites_apart_Å": 3.97, "energy_above_the_nearest_pair_eV": {"r2SCAN": -0.08}}, {"sites_apart_Å": 4.51, "energy_above_the_nearest_pair_eV": {"r2SCAN": 0.09}}]}}, "stable_charges_in_HSE06": [8, 6, 0], "charge_transition_levels": [{"transition": "(+8/+6)", "above_valence_band_eV": {"HSE06": 0.82, "r2SCAN": 0.05, "r2SCAN_in_the_large_cell": 0.02}, "below_conduction_band_in_HSE06_eV": 2.83}, {"transition": "(+6/0)", "above_valence_band_eV": {"HSE06": 2.07, "r2SCAN": 1.26, "r2SCAN_in_the_large_cell": 1.24}, "below_conduction_band_in_HSE06_eV": 1.58}], "levels_of_metastable_charges_between": [{"transition": "(+8/+7)", "above_valence_band_eV": {"HSE06": 1.28, "r2SCAN": 0.37}, "below_conduction_band_in_HSE06_eV": 2.37}, {"transition": "(+7/+6)", "above_valence_band_eV": {"HSE06": 0.36, "r2SCAN": -0.27}, "below_conduction_band_in_HSE06_eV": 3.29}, {"transition": "(+6/+5)", "above_valence_band_eV": {"HSE06": 2.21, "r2SCAN": 1.36}, "below_conduction_band_in_HSE06_eV": 1.44}, {"transition": "(+5/+4)", "above_valence_band_eV": {"HSE06": 2.48, "r2SCAN": 1.57}, "below_conduction_band_in_HSE06_eV": 1.17}, {"transition": "(+4/+3)", "above_valence_band_eV": {"HSE06": 1.77, "r2SCAN": 1.11}, "below_conduction_band_in_HSE06_eV": 1.87}, {"transition": "(+3/+2)", "above_valence_band_eV": {"HSE06": 2.53, "r2SCAN": 1.63}, "below_conduction_band_in_HSE06_eV": 1.12}, {"transition": "(+2/+1)", "above_valence_band_eV": {"HSE06": 1.71, "r2SCAN": 0.89}, "below_conduction_band_in_HSE06_eV": 1.94}, {"transition": "(+1/0)", "above_valence_band_eV": {"HSE06": 1.71, "r2SCAN": 1.0}, "below_conduction_band_in_HSE06_eV": 1.94}], "parts_alone": {"F_O": {"stable_charges_in_HSE06": [1], "charge_transition_levels": []}, "N_O": {"stable_charges_in_HSE06": [7, 5, -1], "charge_transition_levels": [{"transition": "(+7/+5)", "above_valence_band_eV": {"HSE06": 1.42, "r2SCAN": 0.59, "r2SCAN_in_the_large_cell": 0.5}, "below_conduction_band_in_HSE06_eV": 2.22}, {"transition": "(+5/-1)", "above_valence_band_eV": {"HSE06": 2.12, "r2SCAN": 1.31, "r2SCAN_in_the_large_cell": 1.31}, "below_conduction_band_in_HSE06_eV": 1.53}], "levels_of_metastable_charges_between": [{"transition": "(+7/+6)", "above_valence_band_eV": {"HSE06": 1.9, "r2SCAN": 1.02, "r2SCAN_in_the_large_cell": 0.95}, "below_conduction_band_in_HSE06_eV": 1.74}, {"transition": "(+6/+5)", "above_valence_band_eV": {"HSE06": 0.94, "r2SCAN": 0.16, "r2SCAN_in_the_large_cell": 0.05}, "below_conduction_band_in_HSE06_eV": 2.71}, {"transition": "(+5/+4)", "above_valence_band_eV": {"HSE06": 2.27, "r2SCAN": 1.37, "r2SCAN_in_the_large_cell": 1.41}, "below_conduction_band_in_HSE06_eV": 1.38}, {"transition": "(+4/+3)", "above_valence_band_eV": {"HSE06": 2.41, "r2SCAN": 1.52, "r2SCAN_in_the_large_cell": 1.49}, "below_conduction_band_in_HSE06_eV": 1.24}, {"transition": "(+3/+2)", "above_valence_band_eV": {"HSE06": 1.83, "r2SCAN": 1.21, "r2SCAN_in_the_large_cell": 1.17}, "below_conduction_band_in_HSE06_eV": 1.82}, {"transition": "(+2/+1)", "above_valence_band_eV": {"HSE06": 2.68, "r2SCAN": 1.79}, "below_conduction_band_in_HSE06_eV": 0.96}, {"transition": "(+1/0)", "above_valence_band_eV": {"HSE06": 1.83, "r2SCAN": 0.98}, "below_conduction_band_in_HSE06_eV": 1.82}, {"transition": "(0/-1)", "above_valence_band_eV": {"HSE06": 1.68, "r2SCAN": 0.99, "r2SCAN_in_the_large_cell": 1.0}, "below_conduction_band_in_HSE06_eV": 1.97}]}}, "states": [{"method": "HSE06", "charge": 8, "stable_for_fermi_levels_eV": [0.0, 0.82], "net_spin_μB": 0, "structure": "One F lies on a 3-fold site of O, with 3 Ti at 1.95 to 2.49 Å and 1 O at 2.46 Å. One N lies between the sites, with 3 O at 1.22 to 1.26 Å and 2 Ti at 2.67 to 2.70 Å. A 3-fold site of O is empty, 2.65 Å from the F and 2.89 Å from the N. Those two atoms are 2.79 Å apart. Of the host's other atoms, these have drawn apart: O–Ti from 1.93 to 2.75 Å, Ti–O from 1.99 to 2.74 Å and Ti–O from 1.99 to 2.78 Å.", "energy_eV": {"HSE06": -71.052}, "of_which_Kumagai_Oba_correction_eV": 2.111, "nearest_atoms": ["F -1.04 1.09 -0.31", "N 0.22 -0.54 1.57", "O 0.75 -1.64 1.56", "O 0.76 0.56 1.57", "O -1.05 -0.53 1.54", "Ti -1.38 -0.71 -0.99", "O -0.65 -0.61 -2.55", "Ti -1.31 1.65 1.69", "Ti 0.99 -0.60 -3.48", "O 2.64 -0.55 -2.65", "Ti 3.06 -0.56 -0.77", "Ti -1.08 3.50 -0.95", "O -1.01 3.28 1.03", "O 2.63 1.26 -0.41", "Ti -1.30 -2.77 1.58", "O 2.62 -2.38 -0.41"]}, {"method": "HSE06", "charge": 7, "stable_for_fermi_levels_eV": null, "net_spin_μB": 1, "structure": "One F lies on a 3-fold site of O, with 3 Ti at 2.01 to 2.26 Å and 2 O at 2.43 to 2.50 Å. One N lies between the sites, with 3 O at 1.29 to 1.35 Å and 3 Ti at 2.67 to 2.75 Å. A 3-fold site of O is empty, 2.75 Å from the F and 2.60 Å from the N. Those two atoms are 2.83 Å apart. Of the host's other atoms, these have drawn apart: O–Ti from 1.93 to 2.94 Å and Ti–O from 1.99 to 2.60 Å. Its largest moments, in μB, are 0.45 on N, 0.19 on O, 0.18 on O and 0.10 on O.", "energy_eV": {"HSE06": -69.775}, "of_which_Kumagai_Oba_correction_eV": 1.478}, {"method": "HSE06", "charge": 6, "stable_for_fermi_levels_eV": [0.82, 2.07], "net_spin_μB": 0, "structure": "One F lies on a 3-fold site of O, with 3 Ti at 2.07 to 2.21 Å and 2 O at 2.48 to 2.49 Å. One N lies between the sites, with 2 O at 1.24 to 1.25 Å and 1 Ti at 2.71 Å. A 3-fold site of O is empty, 3.70 Å from the F and 2.07 Å from the N. Those two atoms are 2.78 Å apart. Of the host's other atoms, these have drawn apart: Ti–O from 1.99 to 2.63 Å, O–Ti from 1.93 to 2.95 Å and O–Ti from 1.99 to 2.68 Å.", "energy_eV": {"HSE06": -69.416}, "of_which_Kumagai_Oba_correction_eV": 0.979, "nearest_atoms": ["F 0.62 0.13 1.97", "N 0.69 -0.23 -0.78", "O 1.89 0.06 -0.78", "O 0.56 -1.48 -0.78", "O -1.29 1.39 -2.24", "Ti 0.60 -1.93 1.81", "Ti 0.57 2.19 1.65", "Ti -1.34 -0.02 -3.37", "Ti 0.60 0.20 4.18", "Ti -1.32 2.28 -0.68", "Ti -1.51 -2.10 -0.74", "O -1.38 -1.69 -2.58", "O 0.58 1.99 3.61", "O 0.59 -1.75 3.60", "O 0.57 2.30 -0.29"], "next_state_found": {"method": "HSE06", "higher_by_eV": {"HSE06": 0.42}, "net_spin_μB": 0, "structure": "One F lies on a 3-fold site of O, with 3 Ti at 2.07 to 2.20 Å and 2 O at 2.47 to 2.49 Å. One N lies between the sites, with 2 O at 1.23 to 1.24 Å and 2 Ti at 2.51 to 2.55 Å. A 3-fold site of O is empty, 3.03 Å from the F and 1.22 Å from the N. Those two atoms are 2.82 Å apart. Of the host's other atoms, these have drawn apart: O–Ti from 1.99 to 2.75 Å and O–Ti from 1.99 to 2.70 Å."}}, {"method": "HSE06", "charge": 5, "stable_for_fermi_levels_eV": null, "net_spin_μB": 1, "structure": "One F lies on a 3-fold site of O, with 3 Ti at 2.07 to 2.19 Å and 2 O at 2.45 to 2.46 Å. One N lies between the sites, with 2 O at 1.35 to 1.36 Å and 2 Ti at 2.69 to 2.76 Å. A 3-fold site of O is empty, 3.70 Å from the F and 1.96 Å from the N. Those two atoms are 2.82 Å apart. Of the host's other atoms, these have drawn apart: O–Ti from 1.93 to 2.63 Å. Its largest moments, in μB, are 0.68 on N, 0.13 on O and 0.11 on O.", "energy_eV": {"HSE06": -67.204}, "of_which_Kumagai_Oba_correction_eV": 0.631}, {"method": "HSE06", "charge": 4, "stable_for_fermi_levels_eV": null, "net_spin_μB": 2, "structure": "One O lies between the sites, with 1 N at 1.22 Å, 3 Ti at 2.20 to 2.82 Å, 4 O at 2.57 to 2.75 Å and 1 F at 2.83 Å. One F lies on a 3-fold site of O, with 3 Ti at 2.06 to 2.21 Å, 2 O at 2.43 to 2.46 Å and 1 N at 2.53 Å. One N lies 0.56 Å from a 3-fold site of O, with 1 O at 1.22 Å and 3 Ti at 2.23 to 2.44 Å. A 3-fold site of O is empty, 1.24 Å from the O, 3.89 Å from the F and 2.38 Å from the N. Of the host's other atoms, these have drawn apart: O–Ti from 1.93 to 2.59 Å. Its largest moments, in μB, are 1.07 on N and 0.63 on O.", "energy_eV": {"HSE06": -64.725}, "of_which_Kumagai_Oba_correction_eV": 0.416}, {"method": "HSE06", "charge": 3, "stable_for_fermi_levels_eV": null, "net_spin_μB": 1, "structure": "One F lies on a 3-fold site of O, with 3 Ti at 2.06 to 2.18 Å, 2 O at 2.43 to 2.49 Å and 1 N at 2.66 Å. One N lies 0.44 Å from a 3-fold site of O, with 1 O at 1.36 Å and 3 Ti at 1.98 to 2.58 Å. Those two atoms are 2.66 Å apart. Of the host's other atoms, these have drawn apart: Ti–O from 1.93 to 2.87 Å. Its largest moments, in μB, are 0.72 on N and 0.26 on O.", "energy_eV": {"HSE06": -62.952}, "of_which_Kumagai_Oba_correction_eV": 0.258}, {"method": "HSE06", "charge": 2, "stable_for_fermi_levels_eV": null, "net_spin_μB": 0, "structure": "One F lies on a 3-fold site of O, with 3 Ti at 2.08 to 2.21 Å and 4 O at 2.46 to 2.67 Å. One N lies 0.57 Å from a 3-fold site of O, with 1 O at 1.43 Å and 3 Ti at 2.00 to 2.08 Å. Those two atoms are 3.40 Å apart. Of the host's other atoms, these have drawn apart: O–Ti from 1.93 to 2.53 Å.", "energy_eV": {"HSE06": -60.423}, "of_which_Kumagai_Oba_correction_eV": 0.085}, {"method": "HSE06", "charge": 1, "stable_for_fermi_levels_eV": null, "net_spin_μB": 1, "structure": "One N lies on a 3-fold site of O, with 3 Ti at 2.00 to 2.05 Å, 1 F at 2.54 Å and 1 O at 2.55 Å. One F lies on a 3-fold site of O, with 3 Ti at 2.05 to 2.27 Å, 1 O at 2.47 Å and 1 N at 2.54 Å. Those two atoms are 2.54 Å apart. Its largest moments, in μB, are 0.85 on N.", "energy_eV": {"HSE06": -58.717}, "of_which_Kumagai_Oba_correction_eV": 0.023}, {"method": "HSE06", "charge": 0, "stable_for_fermi_levels_eV": [2.07, 3.65], "net_spin_μB": 0, "structure": "One N lies on a 3-fold site of O, with 3 Ti at 1.89 to 1.91 Å. One F lies on a 3-fold site of O, with 3 Ti at 2.04 to 2.24 Å, 1 O at 2.46 Å and 1 N at 2.52 Å. Those two atoms are 2.52 Å apart.", "energy_eV": {"HSE06": -57.009}, "of_which_Kumagai_Oba_correction_eV": 0, "nearest_atoms": ["N -0.94 0.00 0.83", "F 0.94 0.00 -0.83", "Ti -1.13 0.00 -1.05", "Ti 0.87 0.00 1.40", "Ti -2.79 0.00 1.31", "Ti 2.96 -0.01 -1.13", "O 2.79 0.00 0.79", "O -2.92 0.00 -0.71"], "next_state_found": {"method": "HSE06", "higher_by_eV": {"HSE06": 0.03}, "net_spin_μB": 0, "structure": "One F lies on a 3-fold site of O, with 3 Ti at 2.07 to 2.21 Å and 2 O at 2.46 to 2.47 Å. One N lies on a 3-fold site of O, with 3 Ti at 1.85 to 1.91 Å. Those two atoms are 3.13 Å apart."}}, {"method": "HSE06", "charge": -1, "stable_for_fermi_levels_eV": null, "net_spin_μB": 1, "structure": "One N lies on a 3-fold site of O, with 3 Ti at 1.89 to 1.92 Å. One F lies on a 3-fold site of O, with 3 Ti at 2.03 to 2.22 Å, 1 N at 2.49 Å and 1 O at 2.50 Å. Those two atoms are 2.49 Å apart. Its largest moments, in μB, are 0.60 on Ti.", "energy_eV": {"HSE06": -53.041}, "of_which_Kumagai_Oba_correction_eV": 0.005}], "search": {"charges_tried": [-2, -1, 0, 1, 2, 3, 4, 5, 6, 7, 8], "r2SCAN_relaxations_in_the_small_cell": 584, "r2SCAN_relaxations_in_the_main_cell": 79, "HSE06_relaxations": 41}, "host_crystal": {"lattice": "relaxed in r²SCAN", "primitive_cell_Å": ["-3.7778 0.0000 0.0000", "0.0000 -3.7778 0.0000", "1.8889 1.8889 4.7916"], "atoms_Å": ["Ti 0.0000 -0.9445 1.1979", "Ti -1.8889 -0.9445 3.5937", "O 0.0000 -2.8334 0.7885", "O -1.8889 0.9445 4.0031", "O 0.0000 -0.9445 3.1843", "O -1.8889 -0.9445 1.6073"], "static_permittivity_in_r2SCAN_xx_yy_zz": [57.0, 57.0, 27.0], "supercells": {"small": {"atoms": 72, "nearest_image_Å": 9.6}, "main": {"atoms": 162, "nearest_image_Å": 12.8, "matrix": [[2, -1, 2], [1, -2, -2], [4, 1, 1]], "k_point": [0.23, -0.23, -0.208]}, "large": {"atoms": 324, "nearest_image_Å": 16.5}}}, "notes_on_the_results": {"notes_with_values_in_HSE06_unless_they_name_another_method": ["F_O–N_O(+8) moves, in r²SCAN, by +0.21 eV in the large cell, so its energy isn't converged with the size.", "F_O–N_O(+8) fits a point charge poorly, so its correction may be off by 0.4 eV, by a rough estimate.", "F_O–N_O(+6) has rearranged so that its parts' sites are 3.73 Å apart, against 2.46 Å for the nearest such sites, so its binding and levels aren't those of a plain pair on nearest sites. One on neighbouring sites was 0.42 eV higher.", "F_O–N_O(+6) fits a point charge poorly, so its correction may be off by 0.3 eV, by a rough estimate.", "N_O(+7) has more of the host's atoms off their sites than at -1, so its further carriers may be held by the rearranged host as much as by the defect.", "N_O(+7) fits a point charge poorly, so its correction may be off by 0.2 eV, by a rough estimate.", "N_O(+7) has a state in which atoms of the host have joined or left their sites, which isn't counted, whether the host or a guest holds the further holes. It would lie under the less positive charges for a Fermi level below 1.62 eV. The state that is given lies 0.39 eV above it.", "In HSE06 the host traps a hole by itself, 0.51 eV from the band's edge, so a further one that a defect holds no more than 0.05 eV deeper isn't counted."]}, "run_times": ["search of many r²SCAN relaxations, four at a time, in the small cell, 14 runs (72 atoms): 325 to 1,700 s each on 16 vCPUs (AMD EPYC).", "r²SCAN relaxation, in the main cell, 86 runs: 55 to 1,005 s each on 8 vCPUs (AMD EPYC, Intel Xeon).", "HSE06 band edges, in the primitive cell (6 atoms): 9 s on 32 vCPUs (AMD EPYC).", "r²SCAN band edges, in the primitive cell, 2 runs (6 atoms): 6 to 23 s each on 32 vCPUs (AMD EPYC).", "HSE06 relaxation, in the main cell, 42 runs: 6 to 36 s each on one H100.", "r²SCAN relaxation, in the large cell, 4 runs: 5 to 8 s each on one H100."]}